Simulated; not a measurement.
{"formula": "ZnGa4As4S", "space_group": "R3m", "property": "point defect", "of": {"defect": "Ga on Zn's site"}, "method": {"name": "HSE06 supercell at one k-point, with the atoms held where r²SCAN left them after a search in PBEsol, and corrected for its size", "program": "VASP 6.6.1, with our DFT code for the band gap and the permittivities, and pydefect 0.10.1 for the correction"}, "notes": ["Charges from +1 to −1 were calculated, in a supercell of 70 atoms whose images lie 10.5 Å apart. There, at one mean-value k-point, away from Γ, VASP relaxed eleven defect structures with PBEsol, and then, with r²SCAN, the best at each charge that the defect held. A relaxation stops, often at its first step in the second functional, once it is predicted to gain under 4 meV more in the first or 8 meV in the second, and that gain is counted. One that runs out of steps may have up to 50 meV left. The size correction (after Kumagai and Oba) uses a static permittivity of 12.3 to 12.8 by axis.", "Only the nearest neighbours are listed, so longer bonds may be left out."], "caution": "Some of these results are doubtful; see the notes after them.", "values": {"host_band_gap_eV": 1.42, "stable_charges": [1, -1], "further_charges_may_be_stable": true, "transition_levels": [{"charges": "+1/-1", "above_valence_band_eV": 1.37, "below_conduction_band_eV": 0.05}]}, "structure": {"cell": {"a": 3.977, "c": 48.6}, "sites": [["Zn", "3a", 0, 0, 0], ["Ga", "3a", 0, 0, 0.1994], ["Ga", "3a", 0, 0, 0.3978], ["Ga", "3a", 0, 0, 0.6003], ["Ga", "3a", 0, 0, 0.7985], ["As", "3a", 0, 0, 0.1486], ["As", "3a", 0, 0, 0.5496], ["As", "3a", 0, 0, 0.7477], ["As", "3a", 0, 0, 0.9505], ["S", "3a", 0, 0, 0.3501]], "relaxed_in": "r²SCAN", "starting_structure": "a calculated one, made by putting other elements into a structure from the Materials Project or the Crystallography Open Database and relaxing it with the learned potential PET-OMat"}, "ground_state": {"method": "r²SCAN", "program": "our DFT code", "energy_above_hull_meV_per_atom": 22, "magnetic_order": "none"}, "notes_on_the_results": {"notes": ["VASP then ran HSE06 on four of the defect's structures and on the perfect cell, with the atoms held. Those are the states that were stable in r²SCAN or might become so, and the hybrid hasn't tested any other charge. The valence-band top is the perfect cell's highest level, moved by r²SCAN's step from its k-point to the true top, and the gap of 1.4 eV is HSE06's by our DFT code.", "As the Fermi level rises through the gap, the defect's charge goes from +1 to −1. (+1/−1) lies 1.37 eV above the valence-band top and 0.05 eV below the conduction-band bottom. It takes more than one electron at once, but there the charge 0 lies 0.05 eV higher by a hydrogen-like estimate, so near that a negative U isn't shown.", "Counting from the valence-band top, the study from r²SCAN's energies, in the same gap, has (+1/−1) at 1.21 eV.", "At a charge of +1, it has 3 S at 2.40 Å and 1 As at 2.41 Å, where Zn had 1 As at 2.41 Å and 3 S at 2.44 Å. At a charge of −1, it has 3 S at 2.72 Å and 1 As at 2.75 Å, where Zn had 1 As at 2.41 Å and 3 S at 2.44 Å, and lies 0.6 Å off the site.", "The level (+1/−1) lies so near the conduction-band bottom that the charge −1 may not be stable.", "The remaining notes are on the crystal's structure and ground state.", "At its size, the gap in r²SCAN is typically 20 to 40% too narrow, by our tests, and can be under half the real one."], "on_the_method": {"known_error": "This sort of defect wasn't checked systematically, but donors' levels deeper than 0.1 eV were 0.3 eV from measured ones on average, and anion vacancies' 0.5 eV."}}, "run_times": {"this_property": ["Our DFT code, r²SCAN single point (10 atoms, 49 k-points): 7 s on 4 vCPUs (Intel Xeon 6975P-C).", "Our DFT code, HSE06 single point with band energies (10 atoms, 100 k-points, bands at 2 k-points): 1.9 min on 16 vCPUs (AMD EPYC).", "Our DFT code, r²SCAN single point with band energies (10 atoms, 100 k-points, bands at 4 k-points): 11 s on 4 vCPUs (AMD EPYC).", "Our DFT code, r²SCAN DFPT Γ-point phonons, permittivity and Born charges with their ground state (10 atoms, 121 k-points, 484-point k-mesh for the density and further k-points of its own for the field's response): 3.0 min on 16 vCPUs (AMD EPYC).", "pydefect, finite-size charge corrections, 16 runs: 2 to 3 s each on 4 vCPUs, summing to 34 s.", "Its runs, timed or not, include those on the perfect crystal, and the semilocal search for the defect's structures."]}}